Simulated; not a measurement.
{"what": "The least recoil energy that knocks HfF off a surface, as in sputtering and in the ion step of plasma atomic layer etching", "surface": "bare monoclinic HfO₂(-111), then modified (added HF: 4 in the cell, or 3.1 per nm²)", "kick": "It's given to the group HfF, led by its Hf, along the outward normal. All its atoms get the same velocity, whereas a real collision usually hits one. Of a recoil of the Hf alone, only 90% would be the motion of the group as a whole, so its threshold could be quite different.", "series": "Other records change the material, its ending, the modifier, its coverage, the kicked atoms or the angle.", "method": "Born–Oppenheimer molecular dynamics in plane-wave PAW DFT, with r²SCAN in VASP, a cutoff of 400 eV and no dipole correction. It has Γ alone, Gaussian smearing of 0.08 eV, whose free energy it follows, and the PAW files F, H, Hf_pv and O.", "search": "The kicked atoms are given one common velocity, and the rest start still, at 0 K. Velocity Verlet moves them on VASP's forces, with no thermostat and a time step that keeps each move under about 0.1 Å. As bonds stretch, the electrons are solved again from spin-polarised starts, and a lower state is taken. A trial near the threshold then goes back to about where that state became the lower. The energy that it still gains is added to the outward motion of the kicked atoms and their ligands. A trial ends once the leading atom has turned back, or has come clear, with whatever it carries, by 2.5 Å more than the covalent radii's sum and at least 4 Å, or by 0.8 Å less once it's over the whole slab and pulled by under 0.2 eV/Å. One that does neither in 1.6 ps or 700 steps, or that nears the slab's next image, counts as not leaving. One that is clear counts as leaving if it has energy to spare. That is its kinetic energy along the normal, less the binding that remains and the numerical drift of the total energy, of which a hot molecule, or one with atoms that weren't kicked, is charged only its rise's share. The binding comes from the slab and the fragment calculated apart, each neutral and as it stands. Kicks are tried until one that takes it off and one that doesn't lie within 6%. That assumes that a stronger kick never does less, which can fail where the atom runs into others or can take them with it. Where that seemed likely, a weaker kick was tried too.", "limits": "This is one site and one direction, and counts only the first flight. What leaves is taken to be neutral, and the electrons stay in their lowest state that was found. Their total spin is free to change, which a real flight may be too quick for, and would then cost more. There are no vibrations, which would spread the threshold, and no spin–orbit coupling, which would lower it for a heavy open-shell atom. It isn't the ion energy at which sputtering begins, since an ion passes on only part of its energy, and that has to be turned outwards.", "check_against_measurements": "Three thresholds in r²SCAN were checked against electron-beam damage. A threshold's largest part is the energy to free an atom, which was checked by 24 elements' cohesive energies, without zero-point or spin–orbit terms. In r²SCAN those are a mean of 0.36 eV (6%) off, and the differences between elements 0.51 eV (25%), of which 94% have the right sign. The three thresholds meet the marks that were set beforehand, and those differences miss theirs, of 20%. Neither check has a surface of this sort, so it's unchecked.", "slab": "Hf₃₆F₄H₄O₇₂, over 131 Å². The slab was cut from the bulk crystal, with 3 trilayers, of which the lowest is held. Its back is bare and relaxed. The modified layer is the lowest, in r²SCAN+rVV10 in our DFT code, of those that learned potentials proposed after 7,000 trial structures. A plasma leaves a layer that is less ordered, and often thicker. Its lattice is r²SCAN+rVV10's, from our DFT code. Its free atoms were relaxed in r²SCAN in VASP, to a largest force of 0.02 eV/Å.", "threshold_in_r²SCAN": {"eV": 25.2, "between_eV": [24.16, 25.49], "found": "where the spare energy vanishes, by interpolation", "the_Hf_leaves_just_above_it_as": "HfFO₂", "note": "After a kick of 24.16 eV, HfFO₂ comes clear, but too slowly along the normal to get away. It then still has 1.5 eV of sideways motion, and wasn't followed further, so it might bounce off, and a kick under this threshold remove it in the end."}, "doubts": ["Some of these results are doubtful; see the notes after them."], "the_kicked_atoms": {"about": "In r²SCAN, before the kick. Bonds are judged by distance, up to 1.25 times the covalent radii's sum, but none is counted between a compound's cations, and only one for an H on a non-metal. Bader's charges scatter by about 0.1 e between like atoms.", "kicked_mass_Da": 197.5, "depth_of_the_Hf_under_the_highest_atom_Å": 2.23, "bonds_to_the_rest_Å": {"Hf–O": [1.99, 2.06, 2.07, 2.09, 2.21]}, "bonds_within_the_group_Å": {"Hf–F": [2.0]}, "in_the_way": "Going straight, a kicked Hf would pass 2.42 Å from H 113. They're 2.92 Å apart at rest, and their covalent radii sum to 2.06.", "Bader_charges_e": {"the_kicked_Hf": 2.62, "the_whole_group": 1.87, "mean_of_the_atoms_that_hold_it": {"O": -1.31}}, "the_slab's_gap_on_these_k_points_eV": 4.56}, "frozen_removal_energy": {"about": "The energy to take the kicked atoms far away with every atom frozen, theirs and the slab's, as single points on the r²SCAN structure. The slab and the free atoms are each neutral, and each the lowest that a few starting spins led to. The other methods start from r²SCAN's electronic states, and only rVV10 has long-range dispersion. Nothing relaxes, so it's more than a desorption energy.", "eV": {"r²SCAN": 20.05, "r²SCAN+rVV10": 20.44, "PBEsol": 19.76, "RPBE": 17.49, "HSE06": 20.11}, "the_methods": "agree that it costs energy", "spread_eV": 2.95, "spread_%_of_r²SCAN's": 14.7, "moments_in_r²SCAN_μB": {"free HfF": 1, "the slab that is left": 3.0}}, "trials_in_r²SCAN": [{"kick_eV": 22.9, "outcome": "the Hf turned back", "after_fs": 340, "steps_calculated": 227, "highest_rise_of_the_group's_centre_Å": 5.36, "drift_of_the_total_energy_%_of_the_kick": 4.5}, {"kick_eV": 24.16, "outcome": "HfFO₂ comes clear, but would fall back", "after_fs": 309, "steps_calculated": 206, "highest_rise_of_the_group's_centre_Å": 6.11, "binding_that_remains_eV": 1.4, "spare_eV": -0.84, "drift_of_the_total_energy_%_of_the_kick": 3.8}, {"kick_eV": 25.49, "outcome": "HfFO₂ leaves", "after_fs": 273, "steps_calculated": 182, "highest_rise_of_the_group's_centre_Å": 6.36, "kinetic_energy_along_the_normal_eV": 1.93, "binding_that_remains_eV": 1.37, "spare_eV": 0.28, "drift_of_the_total_energy_%_of_the_kick": 2.8}, {"kick_eV": 26.89, "outcome": "HfFO₂ leaves", "after_fs": 241, "steps_calculated": 161, "highest_rise_of_the_group's_centre_Å": 6.4, "kinetic_energy_along_the_normal_eV": 3.07, "binding_that_remains_eV": 1.85, "spare_eV": 0.88, "drift_of_the_total_energy_%_of_the_kick": 2.9}, {"kick_eV": 28.37, "outcome": "HfFO₂ leaves", "after_fs": 219, "steps_calculated": 146, "highest_rise_of_the_group's_centre_Å": 6.37, "kinetic_energy_along_the_normal_eV": 4.11, "binding_that_remains_eV": 1.66, "spare_eV": 2.12, "gained_by_changes_of_spin_state_eV": 0.01, "drift_of_the_total_energy_%_of_the_kick": 2.4}], "the_slowest_flight_that_left": {"about": "In r²SCAN, after the kick of 25.49 eV. The rise, the kinetic energy and the pull are along the normal, for the centre of mass of the kicked atoms with any ligands that hung on them, less any that have broken away. Their moment is that within the PAW spheres, which hold only part of it.", "columns": ["fs", "rise_Å", "kinetic_energy_eV", "the_cell's_potential_energy_eV", "pull_back_eV_per_Å", "moment_μB"], "rows": [[10.3, 0.51, 23.87, 1.51, 5.11, 0.0], [22.3, 1.07, 20.55, 3.85, 6.58, 0.0], [32.8, 1.52, 17.38, 5.91, 7.42, 0.0], [46.3, 2.04, 13.34, 9.3, 7.91, 0.0], [61.3, 2.54, 9.58, 10.55, 6.47, 0.0], [77.8, 3.01, 7.47, 11.7, 3.6, 0.0], [97.3, 3.51, 5.81, 13.35, 2.58, 0.0], [119.8, 4.02, 4.72, 13.65, 2.06, 0.0], [143.8, 4.5, 3.81, 14.42, 1.45, 0.0], [172.3, 5.02, 2.87, 15.47, 2.5, 0.0], [202.3, 5.51, 2.64, 17.03, 1.87, 0.0], [239.8, 6.01, 1.55, 16.47, 0.83, 0.0]], "hardest_pull_eV_per_Å": 7.95, "at_a_rise_of_Å": 1.99, "as_HfFO₂_comes_clear": {"angle_from_the_normal_deg": 38, "kinetic_energy_of_its_sideways_motion_eV": 1.14, "kinetic_energy_of_its_rotation_and_vibration_eV": 1.5, "kinetic_energy_of_the_slab_eV": 3.78, "largest_move_of_an_atom_of_the_slab_Å": 2.25}}, "tests_of_the_method": {"The frozen removal energy in r²SCAN on a shifted 2×2 mesh": {"eV": 20.06, "difference_eV": 0.01, "difference_%": 0.0}, "The frozen removal energy in r²SCAN with harder or semicore PAW files at 600 eV": {"eV": 19.89, "difference_eV": -0.16, "difference_%": -0.8}}, "structure": {"about": "In Å, with atoms counted from 0.", "cell": [[11.87, 0.0, 0.0], [-4.945, 11.033, 0.0], [0.0, 0.0, 23.9]], "symbols": ["O", "O", "O", "O", "O", "O", "O", "O", "O", "Hf", "Hf", "Hf", "O", "O", "O", "Hf", "Hf", "Hf", "Hf", "Hf", "Hf", "O", "O", "O", "Hf", "Hf", "Hf", "O", "O", "O", "O", "O", "O", "O", "O", "O", "O", "O", "O", "O", "O", "O", "O", "O", "O", "Hf", "Hf", "Hf", "O", "O", "O", "Hf", "Hf", "Hf", "Hf", "Hf", "Hf", "O", "O", "O", "Hf", "Hf", "Hf", "O", "O", "O", "O", "O", "O", "O", "O", "O", "O", "O", "O", "O", "O", "O", "Hf", "O", "O", "Hf", "Hf", "Hf", "O", "O", "Hf", "O", "O", "O", "O", "O", "H", "F", "F", "O", "O", "O", "Hf", "Hf", "O", "Hf", "Hf", "Hf", "O", "Hf", "Hf", "O", "O", "O", "O", "F", "H", "H", "H", "F"], "positions": [[-3.286, 10.529, 2.0], [2.319, 6.852, 2.0], [7.924, 3.174, 2.0], [4.985, 4.093, 2.448], [10.59, 0.416, 2.448], [-0.62, 7.771, 2.448], [4.385, 0.5, 2.553], [5.045, 7.855, 2.553], [-1.22, 4.177, 2.553], [-1.768, 9.662, 2.904], [3.837, 5.984, 2.904], [9.442, 2.306, 2.904], [2.559, 4.306, 2.949], [8.164, 0.628, 2.949], [-3.046, 7.983, 2.949], [3.79, 2.556, 3.16], [4.451, 9.911, 3.16], [-1.815, 6.234, 3.16], [0.645, 3.773, 3.445], [6.25, 0.095, 3.445], [6.91, 7.45, 3.445], [1.771, 1.988, 3.136], [2.431, 9.343, 3.136], [8.036, 5.665, 3.136], [0.579, 0.316, 3.425], [1.239, 7.671, 3.425], [6.844, 3.994, 3.425], [5.826, 2.098, 3.943], [6.486, 9.454, 3.943], [0.221, 5.776, 3.943], [0.09, 9.564, 4.154], [5.695, 5.886, 4.154], [-0.571, 2.208, 4.154], [-2.697, 10.416, 4.492], [2.908, 6.738, 4.492], [8.513, 3.06, 4.492], [3.736, 2.907, 5.106], [4.382, 10.229, 5.131], [-1.874, 6.574, 5.125], [1.025, 3.834, 5.484], [6.633, 0.138, 5.489], [7.304, 7.536, 5.508], [0.23, 0.257, 5.722], [0.899, 7.636, 5.72], [6.512, 3.976, 5.744], [5.503, 2.032, 6.021], [6.131, 9.376, 6.025], [-0.114, 5.698, 6.038], [4.23, 0.429, 6.212], [4.877, 7.784, 6.238], [-1.378, 4.09, 6.237], [0.368, 9.593, 6.268], [5.997, 5.958, 6.327], [-0.294, 2.234, 6.247], [-2.665, 10.877, 6.447], [2.929, 7.173, 6.493], [8.527, 3.491, 6.476], [-1.578, 9.047, 6.521], [4.067, 5.365, 6.572], [9.638, 1.658, 6.511], [2.769, 3.799, 6.7], [8.355, 0.113, 6.748], [-2.786, 7.448, 6.768], [1.784, 1.825, 7.015], [2.41, 9.171, 7.092], [8.1, 5.514, 7.077], [1.647, 5.607, 7.223], [7.218, 1.908, 7.212], [-3.998, 9.279, 7.29], [4.476, 2.886, 7.563], [5.16, 10.263, 7.62], [6.126, 6.449, 8.333], [-0.264, 2.562, 8.269], [-2.361, 10.929, 8.562], [3.216, 7.248, 8.675], [8.832, 3.475, 8.584], [2.406, 3.659, 8.777], [7.981, 0.026, 8.841], [1.484, 1.728, 9.165], [0.227, 0.159, 9.58], [6.467, 3.818, 9.356], [7.606, 1.998, 9.509], [4.485, 3.26, 9.501], [5.105, 10.598, 9.573], [5.643, 1.442, 9.696], [6.331, 8.85, 9.884], [4.978, 7.2, 9.994], [4.09, 5.208, 9.939], [9.672, 1.522, 10.099], [3.241, 1.723, 10.247], [3.864, 9.104, 10.226], [0.441, 2.661, 10.803], [0.955, 3.367, 11.246], [4.572, 7.098, 11.87], [7.588, 2.473, 11.383], [-1.073, 6.596, 7.579], [0.333, 9.967, 8.33], [-2.973, 7.472, 8.953], [2.096, 9.037, 9.213], [7.73, 5.362, 9.189], [0.903, 7.401, 9.636], [2.049, 5.605, 9.476], [-3.71, 9.397, 9.348], [-1.043, 6.638, 9.645], [0.031, 4.968, 9.478], [-0.626, 10.975, 9.784], [-1.274, 3.38, 9.77], [-2.114, 9.689, 10.711], [-2.347, 5.157, 10.25], [0.863, 9.905, 10.836], [6.795, 6.277, 10.771], [1.815, 5.078, 11.346], [6.802, 6.063, 11.711], [-1.826, 8.931, 11.277], [0.709, 9.288, 11.565], [-1.19, 7.49, 11.449]], "held_atoms": [0, 1, 2, 3, 4, 5, 6, 7, 8, 9, 10, 11, 12, 13, 14, 15, 16, 17, 18, 19, 20, 21, 22, 23, 24, 25, 26, 27, 28, 29, 30, 31, 32, 33, 34, 35], "kicked_atoms": [103, 115], "direction_of_the_kick": [0, 0, 1], "moves_of_over_0.2_Å_by_the_end_of_the_trial_at_25.49_eV": {"O 63": [-0.24, 0.09, 0.12], "O 64": [-0.09, 0.04, 0.17], "O 65": [-0.13, -0.11, 0.11], "O 72": [-0.24, 0.03, 0.48], "O 74": [0.21, -0.1, 0.07], "O 75": [0.16, 0.42, 1.09], "Hf 78": [-0.09, 0.07, 0.24], "Hf 81": [-0.01, 0.06, 0.27], "Hf 82": [0.07, -0.05, 0.2], "O 85": [0.03, 0.22, 0.21], "Hf 86": [0.09, 0.31, 0.22], "O 87": [-0.19, -0.16, 0.55], "O 88": [-0.09, -0.16, 0.48], "O 91": [0.24, -0.2, 0.42], "H 92": [0.35, -0.77, 0.7], "F 93": [-0.43, 0.32, 0.02], "F 94": [-0.31, -0.27, 0.28], "O 96": [-0.13, -0.07, 0.14], "O 97": [-0.47, 0.05, -0.02], "Hf 99": [-0.11, 0.23, 0.06], "O 100": [0.43, -0.08, 0.34], "Hf 103": [0.54, -1.76, 6.52], "O 104": [-2.19, 0.57, 6.61], "Hf 106": [0.06, -0.34, 0.73], "O 108": [2.7, 1.11, 5.26], "O 109": [0.04, 0.35, 0.09], "O 110": [-0.02, 0.25, 0.15], "F 111": [-1.58, -0.52, -1.51], "H 112": [0.0, 0.38, 0.18], "H 113": [0.0, 0.15, 0.16], "H 114": [0.2, 0.44, 0.17], "F 115": [0.98, -4.69, 4.87]}}, "notes_on_the_results": {"doubts": ["At 25.49 eV, HfFO₂ came clear with no moment, though it has an odd number of electrons when neutral. So it's probably an ion there, and the binding that remains, 1.37 eV (5% of the kick), includes the cost of making it neutral. As an ion, it may leave after a weaker kick."]}, "run_times": ["r²SCAN relaxation in VASP (116 atoms): 2,394 s on 32 vCPUs (Intel Xeon).", "single point in VASP (r²SCAN), 10 runs (112 to 116 atoms): 138 to 1,062 s each on 32 vCPUs (AMD EPYC, Intel Xeon).", "single points of a free atom or molecule in VASP, in several spin states (r²SCAN), 6 runs (2 to 4 atoms): 90 to 303 s each on 16 vCPUs (AMD EPYC).", "a leg of a r²SCAN trajectory in VASP, 18 runs (116 atoms): 761 to 5,020 s each on 32 vCPUs (AMD EPYC, Intel Xeon).", "single points in VASP (r²SCAN, r²SCAN+rVV10, PBEsol, RPBE), 2 runs (114 to 116 atoms): 195 to 809 s each on 32 vCPUs (AMD EPYC, Intel Xeon).", "single points of a free atom or molecule in VASP, in several spin states (r²SCAN, r²SCAN+rVV10, PBEsol, RPBE) (2 atoms): 161 s on 16 vCPUs (Intel Xeon).", "r²SCAN single point in VASP, with Bader's charges by critic2 (116 atoms): 146 s on 32 vCPUs (AMD EPYC).", "single points in VASP (r²SCAN, HSE06), 2 runs (114 to 116 atoms): 939 to 2,674 s each on 32 vCPUs (AMD EPYC).", "single points of a free atom or molecule in VASP, in several spin states (r²SCAN, HSE06) (2 atoms): 186 s on 16 vCPUs (AMD EPYC)."]}